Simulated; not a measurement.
{"formula": "ZrZn2", "space_group": "Fd-3m", "property": "relaxed structure and ground state", "method": {"name": "revPBE+D3", "program": "dft", "in_general": "The crystal is relaxed with density functional theory in a plane-wave PAW code, using revPBE+D3, with spin. That is revPBE, a GGA functional, with the D3(BJ) correction for dispersion forces. DFT starts from a learned potential's guess (PET-MAD or PET-OMat) where that lies near the starting structure, and from the starting structure too where the guess goes far. A few collinear magnetic orders are tried wherever a moment survives, and the relaxation keeps the starting symmetry unless such an order lowers it. All this is at 0 K, for perfectly ordered crystals, without zero-point energy, spin–orbit coupling or a Hubbard U."}, "structure": {"origin_choice": 2, "cell": {"a": 7.246}, "sites": [["Zr", "8a", 0.125, 0.125, 0.125], ["Zn", "16d", 0.5, 0.5, 0.5]], "relaxed_in": "revPBE+D3", "starting_structure": "a measured one from the Crystallography Open Database", "before_relaxation": {"space_group": "Fd-3m", "origin_choice": 2, "cell": {"a": 7.397}, "sites": [["Zr", "8a", 0.125, 0.125, 0.125], ["Zn", "16d", 0.5, 0.5, 0.5]]}}, "values": {"volume_Å3_per_atom": 15.85, "density_g_per_cm3": 7.75, "formation_energy_eV_per_atom": -0.34, "band_gap_eV": 0.0, "magnetic_order": "ferromagnetic", "net_spin_moment_μB_per_formula_unit": 0.9, "largest_atomic_spin_moment_μB": 0.54}, "measured": ["Measured at an unlisted temperature: a = 7.397 Å (Schreurs et al., Materials Research Bulletin 24, 1141, 1989; COD 1540924). The relaxed volume is 6.0% smaller."], "notes_on_the_results": {"notes": ["Relaxed ZrZn₂: space group Fd-3m, 6 atoms in the primitive cell, 15.85 Å³ per atom, 7.75 g/cm³", "Neighbours: Zr has 12 Zn at 3.00 Å and 4 Zr at 3.14 Å. Zn has 6 Zn at 2.56 Å and 6 Zr at 3.00 Å [icosahedron].", "Formation energy: −0.340 eV per atom, from hcp Zr (space group P6_3/mmc) and hcp Zn (space group P6_3/mmc).", "Magnetism: ferromagnetic, with a net moment of 0.90 μB per formula unit (μ₀M = 0.220 T). The moments within atomic spheres, whose radii are about 0.4 of each atom's shortest bond and so grow with it, are Zr 0.54 μB.", "This is the lowest state found from seven collinear starts. On the structure relaxed from parallel spins, rougher runs with fewer k-points give the states these energies in meV per Zr, by the share of Zr–Zr pairs that are opposed: parallel, 0; 1/4 at 3.14 Å and 7/12 at 6.01 Å (0.4 μB on Zr), +26; 1/4 at 3.14 Å and 3/4 at 6.01 Å (0.4 μB on Zr), +32; half at 3.14 Å and half at 6.01 Å (0.3 μB on Zr), +43. With each relaxed and with the full k-points, the best other state of short period lies 28 meV per Zr higher. An order that turns over less often, as with two layers up and two down, or unevenly, as with one spin in four, lies closer to parallel spins, at +26 meV per Zr in the rougher runs, but isn't counted as the best other state. The list leaves out the state without moments, which lies at +55.", "Band gap (revPBE+D3): none, so it is a metal. The density of states at the Fermi level, averaged over about 0.1 eV, is 0.55 per eV per atom. Its spin polarisation is 43%, in favour of the minority spin."]}, "run_times": {"this_calculation": ["revPBE+D3 single point, 10 runs: from 3 s (6 atoms, 7×7×7 k-mesh, light settings) to 15 s (12 atoms, 500 k-points, spin-polarised) on 4 vCPUs (AMD EPYC), summing to 68 s.", "revPBE+D3 single point (24 atoms, 108 k-points, spin-polarised, light settings): 14 s on 16 vCPUs (AMD EPYC).", "revPBE+D3 relaxation (6 atoms, 7×7×7 k-mesh, spin-polarised, 4 steps): 7 s on 4 vCPUs (AMD EPYC).", "revPBE+D3 relaxation (12 atoms, 242 k-points, spin-polarised, 4 steps): 7 s on 16 vCPUs (AMD EPYC).", "revPBE+D3 single point (6 atoms, 7×7×7 k-mesh, spin-polarised, light settings): 8 s on 4 vCPUs (AMD EPYC).", "revPBE+D3 single point with band energies (6 atoms, 1,024 k-points, bands at 96 k-points, spin-polarised): 9 s on 4 vCPUs (AMD EPYC).", "s-dftd3, D3 dispersion energies at several volumes (6 atoms): 1 s on 4 vCPUs (AMD EPYC).", "Together these used 12 vCPU-minutes."]}}